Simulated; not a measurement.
{"formula": "KCu2PdBr8", "space_group": "P-1", "property": "relaxed structure and formation energy", "method": {"name": "r²SCAN+rVV10", "program": "dft"}, "notes": ["A learned potential took the relaxation's first steps, and DFT finished it. No distortion of lower symmetry was looked for, except any that an order of spins or orbitals brings, so the crystal may be unstable against one.", "The hull is built from a list of measured and predicted phases of these elements, in the same method. Most of those were relaxed by a learned potential and then loosely by DFT, which in a few left the potential's cell as it was.", "In our tests the cohesive energies of 22 transition metals missed by 0.4 eV per atom on average, and a compound carries its elements' errors in proportion.", "The states at the Fermi level are averaged over about 0.1 eV.", "A label such as Br1 counts that element's sites, in the structure's order.", "The formation energy is relative to bcc K, fcc Cu, fcc Pd (ferromagnetic in r²SCAN+rVV10, unlike the real metal; the moments lower that metal by about 10 meV per Pd atom) and solid Br₂.", "Our list of phases has no other structure of this formula, so none was compared.", "r²SCAN binds monovalent Cu in halides too weakly against divalent Cu and the metal, by 0.3 to 0.5 eV for each Cu atom in our tests against measurement. So it makes the real CuCl, CuBr and CuI unstable, and halides with less Cu too stable.", "Without a U, r²SCAN+rVV10 can turn an insulating oxide or halide with moments into a metal.", "r²SCAN+rVV10 can give a metal moments that are too large, or that the real one lacks, and can choose the wrong order."], "structure": {"cell": {"a": 5.775, "b": 6.097, "c": 10.388, "alpha": 73.12, "beta": 86.01, "gamma": 86.65}, "sites": [["K", "1a", 0, 0, 0], ["Cu", "2i", 0.4853, 0.4186, 0.678], ["Pd", "1b", 0, 0, 0.5], ["Br", "2i", 0.1925, 0.7202, 0.6972], ["Br", "2i", 0.236, 0.9099, 0.306], ["Br", "2i", 0.2749, 0.3139, 0.5014], ["Br", "2i", 0.4693, 0.301, 0.9134]], "relaxed_in": "r²SCAN+rVV10", "before_relaxation": {"source": "a calculated one from the Alexandria database", "space_group": "P-1", "cell": {"a": 5.916, "b": 6.178, "c": 10.808, "alpha": 73.82, "beta": 86.4, "gamma": 85.69}, "sites": [["K", "1a", 0, 0, 0], ["Cu", "2i", 0.4907, 0.4245, 0.6715], ["Pd", "1b", 0, 0, 0.5], ["Br", "2i", 0.1901, 0.72, 0.6903], ["Br", "2i", 0.2213, 0.8989, 0.3111], ["Br", "2i", 0.2846, 0.3067, 0.5008], ["Br", "2i", 0.4636, 0.3019, 0.9001]]}}, "values": {"formation_energy_eV_per_atom": -0.585, "energy_above_hull_meV_per_atom": 93, "cohesive_energy_eV_per_atom": 2.71, "band_gap_eV": 0.0, "states_at_fermi_level_per_eV_per_atom": 0.33, "unenhanced_sommerfeld_coefficient_mJ_per_K2_per_mol_of_atoms": 0.77, "density_g_per_cm3": 4.34, "volume_Å3_per_atom": 29.07, "magnetic_order": "antiferromagnetic", "kind_of_order_is_decided_in_this_method": true, "net_moment_μB_per_formula_unit": 0.0, "dimensions_of_bonding": 3, "is_polar": false, "nearest_neighbours_Å": {"Cu–Br": 2.34, "Pd–Br": 2.53, "K–Br": 3.29}, "neighbours": {"K": "8 Br (6 at 3.29 to 3.51 and 2 at 4.06 Å) [2 more Br at 4.74 Å]", "Cu": "5 Br at 2.34 to 2.52 Å", "Pd": "6 Br (4 at 2.53 and 2 at 2.56 Å) [PdBr₆ octahedron, angles 80 to 100°]", "Br1": "1 Cu at 2.47 Å, 1 Pd at 2.53 Å (Cu–Br–Pd 125°) and 1 K at 4.06 Å", "Br2": "1 Cu at 2.47 Å, 1 Pd at 2.53 Å (Cu–Br–Pd 126°) and 1 K at 3.43 Å", "Br3": "2 Cu at 2.49 and 2.52 Å and 1 Pd at 2.56 Å", "Br4": "1 Cu at 2.34 Å and 2 K at 3.29 and 3.51 Å"}, "shortest_distances_of_other_pairs_Å": {"Cu–Cu": 3.54}, "lowest_mixture_of_other_formulas": [{"formula": "CuBr2", "space_group": "C2/m", "share_of_atoms": 0.5, "formation_energy_eV_per_atom": -0.422, "structure_is_from": "the Materials Project"}, {"formula": "K2PdBr6", "space_group": "P4/mnc", "share_of_atoms": 0.375, "formation_energy_eV_per_atom": -1.112, "structure_is_by_analogy": true}, {"formula": "PdBr2", "space_group": "P2_1/c", "share_of_atoms": 0.125, "formation_energy_eV_per_atom": -0.4, "structure_is_by_analogy": true}], "energy_above_that_mixture_meV_per_atom": 93}, "notes_on_the_results": {"notes": ["Through its 5 Br, Cu shares an edge with 1 Cu, and corners with 4 Pd. Through its 6 Br, Pd shares corners with 8 Cu. That count leaves out K."], "on_the_method": {"known_error": "On compounds with a large volume per atom in our tests, it missed measured formation enthalpies by 0.06 eV per atom and volumes by 1.7% on average. Its competing phases and elements may have used any of our builds. Put on one zero, their energies agreed within 0.13 meV per atom in nine of ten, but about one magnetic run in fifty ended in another state."}}, "run_times": {"relaxation_and_ground_state": ["The learned potential PET-MAD, first guess at the structure, which DFT may not use (12 atoms): 13 s on 4 vCPUs (AMD EPYC).", "r²SCAN+rVV10 single point, 22 runs: from 3 s (12 atoms, 60 k-points, light settings) to 93 s (24 atoms, 144 k-points, spin-polarised) on 16 vCPUs, summing to 11 min.", "r²SCAN+rVV10 relaxation (12 atoms, 120 k-points, spin-polarised, 7 steps): 28 s on 16 vCPUs (AMD EPYC).", "r²SCAN+rVV10 single point with band energies (24 atoms, 144 k-points, bands at 192 k-points, spin-polarised): 2.3 min on 16 vCPUs (Intel Xeon).", "Together these used 3.5 vCPU-hours."]}}